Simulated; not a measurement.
{"formula": "Li3Ga2", "space_group": "R-3m", "property": "surface energy and work function", "of": {"face": "(0 0 0 1)", "termination": "half a plane of Li, with Li at 0.97 Å and Ga at 1.85 Å beneath it as cut"}, "method": {"name": "r²SCAN on a slab", "program": "dft", "known_error": "In our r²SCAN tests, work functions were 0.2 eV too low on average and up to 0.7 (37 faces of 16 crystals), and five elements' mean surface energies within 21% of measurement; compounds' are untested."}, "notes": ["The surface stress is rough: in our test on one face of a metal, it went from 0.8 to 1.9 N/m with the mesh and the thickness.", "The cut leaves half of one plane on each side, and a face that ends in a whole plane can have very different values.", "The cut breaks 37.1 Li–Ga (2.75 to 3.11 Å) and 37.1 Li–Li (2.68 to 3.16 Å) bonds per nm², for the two new faces together.", "The slab is bare and stoichiometric. A learned potential (PET-OMat) chose its cut and starting positions, from which r²SCAN relaxed it. A reconstruction may have been missed, and no other thickness was tried."], "values": {"surface_energy_J_per_m2": 0.71, "work_function_eV": 2.85, "tensile_surface_stress_averaged_over_directions_N_per_m": 0.6, "outer_atoms_move_out_from_slab_middle_A": {"Li": -0.33}}, "structure": {"cell": {"a": 4.321, "c": 13.802}, "sites": [["Li", "3a", 0, 0, 0], ["Li", "6c", 0, 0, 0.4039], ["Ga", "6c", 0, 0, 0.199]], "relaxed_in": "r²SCAN", "starting_structure": "a measured one from the Crystallography Open Database", "slab": {"atoms": 30, "thickness_A": 13.8, "surface_cell": {"a": 4.32, "b": 7.48, "gamma": 90.0}}}, "ground_state": {"method": "r²SCAN", "program": "dft", "energy_above_hull_meV_per_atom": 0, "magnetic_order": "none"}, "notes_on_the_results": {"notes": ["Another cut of this face gives 0.66 J/m², as the mean of its two sides."]}, "run_times": {"this_property": ["The learned potential PET-OMat, first guess at the structure, which DFT may not use (5 atoms): 9 s on 4 vCPUs (AMD EPYC).", "The learned potential PET-OMat, screening and relaxations of candidate slabs, 3 runs (at most 112 atoms): from 30 s (1 face) to 2.3 min (15 faces) on 16 vCPUs (AMD EPYC), summing to 3.6 min.", "r²SCAN relaxation in a fixed cell, 5 runs (cell with vacuum): from 9 s (15 atoms, 81 k-points, 4 steps) to 53 s (50 atoms, 35 k-points, 4 steps) on 16 vCPUs (AMD EPYC), summing to 2.1 min.", "r²SCAN single point, 4 runs: from 15 s (15 atoms, 169 k-points, cell with vacuum) to 29 s (5 atoms, 2,860 k-points) on 4 vCPUs (AMD EPYC), summing to 89 s.", "r²SCAN single point, 6 runs: from 15 s (20 atoms, 169 k-points, cell with vacuum) to 72 s (50 atoms, 77 k-points, cell with vacuum) on 16 vCPUs (AMD EPYC), summing to 3.1 min.", "Together these used 2.5 vCPU-hours.", "These runs were for 5 cuts of its faces together."]}}